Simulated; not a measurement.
{"material": "AlAs/Cd₀.₂₅Mg₀.₇₅S₀.₉₃₇₅Te₀.₀₆₂₅ on GaAs(110)", "family": "junctions between semiconductors of different families", "design": {"substrate": "GaAs", "face": "110", "first": "AlAs", "second": "Cd0.25Mg0.75S0.9375Te0.0625"}, "junction": "AlAs/Cd₀.₂₅Mg₀.₇₅S₀.₉₃₇₅Te₀.₀₆₂₅ on GaAs(110)", "substrate": "GaAs", "face": "110", "method": "VASP. Each layer is strained to the substrate's lattice and relaxed in r²SCAN+rVV10. Its band edges are HSE06's, plus the shift that spin–orbit coupling gives the valence edge in r²SCAN. A superlattice of the two, relaxed in r²SCAN, lines them up. An alloy's conduction edge is the centre of its lowest unfolded valley. Its valence edge comes from the centre of its cell's three top levels, split again by the standard three-band formula, with its parents' calculated splitting under this strain and the cell's own strength of spin–orbit coupling.", "check_against_measurements": {"summary": "Against 14 measured junctions between families, the barrier for holes missed by 0.38 eV on average and by up to 0.75. Ten have germanium or its tin alloy as one side, six of them from one laboratory, and all ten steps came out too large in size. Only two join a III–V to a II–VI, and both came out about 0.2 eV too small. The other two, with silicon and copper chloride, came out 0.6 eV too small, and silicon-rich layers were left out of these rules after that was seen. Ten were measured on (001), where the offset depends on the interface's make-up, and all were calculated on (110). Barriers for electrons missed by 0.34 on average, their changes were no better than predicting none, and the gaps weren't scored.", "properties": {"barrier for holes": {"bar": "missed, with values 0.38 eV off on average against a bar of 0.34, though its error in a change is 0.17 where predicting no change has 0.49", "least_change_taken_as_resolved": "0.65 eV"}}, "failed": {"barrier for electrons": "an error in a change of 0.34 eV, against a bar of 0.17 and 0.33 for predicting no change"}}, "limits": "The atoms are at rest and the interfaces abrupt. Each layer is taken as coherent and uniform, whether or not it could be grown so. This method's gaps are mostly too small, by up to about 0.3 eV in cubic III–V compounds, 0.5 in cubic II–VI ones and 0.9 in ZnO, so it can close a narrow gap that is really open. Real interfaces between families mix and dope each other, which is left out. Against the centre of the top levels in cells of 256 atoms, in r²SCAN without spin–orbit coupling, an alloy's valence edge was mostly within 0.04 eV, but up to 0.12 too low in alloys of very unlike anions, whose highest, partly localised level lay up to 0.18 above it. The small cell also mixes the valleys, so the conduction edge can lie 0.3 eV above the cell's lowest level, and is then uncertain by about 0.1.", "definition": "A barrier is the step in energy that a carrier meets in passing from the first layer into the second, as the mean of the superlattice's two interfaces. For electrons it is the second layer's conduction edge less the first's, and for holes the first layer's valence edge less the second's.", "barriers_eV": {"HSE06": {"electrons": -0.163, "holes": 1.293}, "HSE06 with spin–orbit coupling": {"electrons": -0.163, "holes": 1.278}}, "alignment_as_calculated": "of type II, with electrons in the second layer and holes in the first, whose edges lie 1.81 eV apart, though its smaller barrier is near enough to zero for the method's error to change the type", "first_layer": {"material": "AlAs", "cell": "four atoms", "unstrained_a_by_Vegards_law_A": 5.665, "mean_strain_in_plane_percent": -0.25, "strain_along_growth_axis_percent": 0.19, "mean_tensile_stress_in_plane_GPa": -0.4, "mean_bond_lengths_A": {"Al–As": 2.451}, "band_gap_eV": {"HSE06": 2.063, "HSE06 with spin–orbit coupling": 1.969}, "HSE06_valleys_above_conduction_edge_eV": {"X": [0.01, 0.01, -0.0], "Δ": [0.16, 0.16, 0.15], "L": [0.86, 0.86, 0.82, 0.82], "Γ": [0.85]}, "r2SCAN_splitting_of_top_two_valence_bands_eV": 0.02, "structure_before_relaxing": {"cell_A": [[3.996, 0.0, 0.0], [0.0, 5.651, 0.0], [0.0, 0.0, 4.012]], "symbols": ["Al", "As", "Al", "As"], "positions_A": [[0.0, 0.0, 1.003], [0.0, 1.413, 3.009], [1.998, 2.826, 3.009], [1.998, 4.238, 1.003]]}, "structure_after_relaxing": {"cell_A": [[3.996, 0.0, 0.0], [0.0, 5.651, 0.0], [0.0, 0.0, 4.013]], "symbols": ["Al", "As", "Al", "As"], "positions_A": [[-0.0, 0.001, 1.003], [0.0, 1.411, 3.01], [1.998, 2.827, 3.01], [1.998, 4.237, 1.003]]}}, "second_layer": {"material": "Cd0.25Mg0.75S0.9375Te0.0625", "cell": "one special quasirandom structure of 32 atoms", "unstrained_a_by_Vegards_law_A": 5.749, "mean_strain_in_plane_percent": -1.7, "strain_along_growth_axis_percent": 1.55, "mean_tensile_stress_in_plane_GPa": -1.5, "mean_bond_lengths_A": {"Cd–S": 2.53, "Cd–Te": 2.726, "Mg–S": 2.44, "Mg–Te": 2.686}, "band_gap_eV": {"HSE06": 3.193, "HSE06 with spin–orbit coupling": 3.084}, "HSE06_valleys_above_conduction_edge_eV": {"Γ": [0.0], "X": [0.9, 0.9, 0.81], "Δ": [1.08, 1.08, 0.99], "L": [1.81, 1.81, 1.66, 1.63]}, "splitting_of_top_two_valence_bands_from_its_parents_under_this_strain_eV": 0.108, "small_cells_own_highest_level_above_the_valence_edge_eV": 0.027, "structure_before_relaxing": {"cell_A": [[7.992, 0.0, 0.0], [0.0, 11.302, 0.0], [0.0, 0.0, 8.215]], "symbols": ["Cd", "S", "Mg", "S", "Mg", "Te", "Mg", "S", "Cd", "S", "Cd", "S", "Mg", "S", "Mg", "S", "Cd", "S", "Mg", "S", "Mg", "S", "Mg", "S", "Mg", "S", "Mg", "S", "Mg", "S", "Mg", "S"], "positions_A": [[0.0, 0.0, 1.027], [0.0, 1.413, 3.08], [1.998, 2.826, 3.08], [1.998, 4.238, 1.027], [0.0, 0.0, 5.134], [0.0, 1.413, 7.188], [1.998, 2.826, 7.188], [1.998, 4.238, 5.134], [0.0, 5.651, 1.027], [0.0, 7.064, 3.08], [1.998, 8.476, 3.08], [1.998, 9.889, 1.027], [0.0, 5.651, 5.134], [0.0, 7.064, 7.188], [1.998, 8.476, 7.188], [1.998, 9.889, 5.134], [3.996, 0.0, 1.027], [3.996, 1.413, 3.08], [5.994, 2.826, 3.08], [5.994, 4.238, 1.027], [3.996, 0.0, 5.134], [3.996, 1.413, 7.188], [5.994, 2.826, 7.188], [5.994, 4.238, 5.134], [3.996, 5.651, 1.027], [3.996, 7.064, 3.08], [5.994, 8.476, 3.08], [5.994, 9.889, 1.027], [3.996, 5.651, 5.134], [3.996, 7.064, 7.188], [5.994, 8.476, 7.188], [5.994, 9.889, 5.134]]}, "structure_after_relaxing": {"cell_A": [[7.992, 0.0, 0.0], [0.0, 11.302, 0.0], [0.0, 0.0, 8.256]], "symbols": ["Cd", "S", "Mg", "S", "Mg", "Te", "Mg", "S", "Cd", "S", "Cd", "S", "Mg", "S", "Mg", "S", "Cd", "S", "Mg", "S", "Mg", "S", "Mg", "S", "Mg", "S", "Mg", "S", "Mg", "S", "Mg", "S"], "positions_A": [[-0.022, -0.1, 1.161], [-0.001, 1.453, 3.154], [2.002, 2.856, 3.099], [2.077, 4.246, 1.07], [-0.002, -0.138, 4.988], [-0.003, 1.446, 7.172], [2.167, 3.023, 7.221], [2.024, 4.274, 5.123], [-0.015, 5.684, 1.012], [-0.049, 7.025, 3.167], [2.042, 8.437, 3.148], [2.041, 9.764, 1.01], [-0.002, 5.626, 5.162], [-0.01, 7.075, 7.141], [2.0, 8.45, 7.22], [2.04, 9.878, 5.222], [4.016, 0.054, 1.026], [3.995, 1.44, 3.154], [5.988, 2.855, 3.102], [5.902, 4.227, 1.067], [3.997, 0.031, 5.159], [3.998, 1.448, 7.161], [5.824, 3.022, 7.22], [5.969, 4.266, 5.128], [3.997, 5.733, 1.036], [4.075, 6.973, 3.115], [5.98, 8.447, 3.136], [5.947, 9.7, 1.051], [3.998, 5.682, 5.156], [3.996, 7.031, 7.208], [5.98, 8.476, 7.18], [5.949, 9.844, 5.134]]}}, "superlattice_before_relaxing": {"cell_A": [[7.992, 0.0, 0.0], [0.0, 11.302, 0.0], [0.0, 0.0, 32.566]], "symbols": ["Al", "As", "Al", "As", "Al", "As", "Al", "As", "Al", "As", "Al", "As", "Al", "As", "Al", "As", "Al", "As", "Al", "As", "Al", "As", "Al", "As", "Al", "As", "Al", "As", "Al", "As", "Al", "As", "Al", "As", "Al", "As", "Al", "As", "Al", "As", "Al", "As", "Al", "As", "Al", "As", "Al", "As", "Al", "As", "Al", "As", "Al", "As", "Al", "As", "Al", "As", "Al", "As", "Al", "As", "Al", "As", "Cd", "S", "Mg", "S", "Mg", "Te", "Mg", "S", "Cd", "S", "Cd", "S", "Mg", "S", "Mg", "S", "Cd", "S", "Mg", "S", "Mg", "S", "Mg", "S", "Mg", "S", "Mg", "S", "Mg", "S", "Mg", "S", "Cd", "S", "Mg", "S", "Mg", "Te", "Mg", "S", "Cd", "S", "Cd", "S", "Mg", "S", "Mg", "S", "Cd", "S", "Mg", "S", "Mg", "S", "Mg", "S", "Mg", "S", "Mg", "S", "Mg", "S", "Mg", "S"], "positions_A": [[0.0, 0.001, 1.003], [0.0, 1.411, 3.01], [1.998, 2.827, 3.01], [1.998, 4.237, 1.003], [0.0, 0.001, 5.017], [0.0, 1.411, 7.023], [1.998, 2.827, 7.023], [1.998, 4.237, 5.017], [0.0, 0.001, 9.03], [0.0, 1.411, 11.037], [1.998, 2.827, 11.037], [1.998, 4.237, 9.03], [0.0, 0.001, 13.044], [0.0, 1.411, 15.05], [1.998, 2.827, 15.05], [1.998, 4.237, 13.044], [0.0, 5.652, 1.003], [0.0, 7.062, 3.01], [1.998, 8.478, 3.01], [1.998, 9.888, 1.003], [0.0, 5.652, 5.017], [0.0, 7.062, 7.023], [1.998, 8.478, 7.023], [1.998, 9.888, 5.017], [0.0, 5.652, 9.03], [0.0, 7.062, 11.037], [1.998, 8.478, 11.037], [1.998, 9.888, 9.03], [0.0, 5.652, 13.044], [0.0, 7.062, 15.05], [1.998, 8.478, 15.05], [1.998, 9.888, 13.044], [3.996, 0.001, 1.003], [3.996, 1.411, 3.01], [5.994, 2.827, 3.01], [5.994, 4.237, 1.003], [3.996, 0.001, 5.017], [3.996, 1.411, 7.023], [5.994, 2.827, 7.023], [5.994, 4.237, 5.017], [3.996, 0.001, 9.03], [3.996, 1.411, 11.037], [5.994, 2.827, 11.037], [5.994, 4.237, 9.03], [3.996, 0.001, 13.044], [3.996, 1.411, 15.05], [5.994, 2.827, 15.05], [5.994, 4.237, 13.044], [3.996, 5.652, 1.003], [3.996, 7.062, 3.01], [5.994, 8.478, 3.01], [5.994, 9.888, 1.003], [3.996, 5.652, 5.017], [3.996, 7.062, 7.023], [5.994, 8.478, 7.023], [5.994, 9.888, 5.017], [3.996, 5.652, 9.03], [3.996, 7.062, 11.037], [5.994, 8.478, 11.037], [5.994, 9.888, 9.03], [3.996, 5.652, 13.044], [3.996, 7.062, 15.05], [5.994, 8.478, 15.05], [5.994, 9.888, 13.044], [7.97, 11.202, 17.214], [7.991, 1.453, 19.208], [2.002, 2.856, 19.153], [2.077, 4.246, 17.124], [7.99, 11.164, 21.041], [7.989, 1.446, 23.225], [2.167, 3.023, 23.275], [2.024, 4.274, 21.177], [7.977, 5.684, 17.065], [7.942, 7.025, 19.22], [2.042, 8.437, 19.202], [2.041, 9.764, 17.063], [7.99, 5.626, 21.216], [7.981, 7.075, 23.194], [2.0, 8.45, 23.273], [2.04, 9.878, 21.275], [4.016, 0.054, 17.079], [3.995, 1.44, 19.207], [5.988, 2.855, 19.155], [5.902, 4.227, 17.12], [3.997, 0.031, 21.213], [3.998, 1.448, 23.214], [5.824, 3.022, 23.273], [5.969, 4.266, 21.181], [3.997, 5.733, 17.09], [4.075, 6.973, 19.168], [5.98, 8.447, 19.19], [5.947, 9.7, 17.104], [3.998, 5.682, 21.21], [3.996, 7.031, 23.262], [5.98, 8.476, 23.234], [5.949, 9.844, 21.187], [7.97, 11.202, 25.47], [7.991, 1.453, 27.464], [2.002, 2.856, 27.409], [2.077, 4.246, 25.38], [7.99, 11.164, 29.298], [7.989, 1.446, 31.481], [2.167, 3.023, 31.531], [2.024, 4.274, 29.433], [7.977, 5.684, 25.321], [7.942, 7.025, 27.477], [2.042, 8.437, 27.458], [2.041, 9.764, 25.32], [7.99, 5.626, 29.472], [7.981, 7.075, 31.451], [2.0, 8.45, 31.53], [2.04, 9.878, 29.532], [4.016, 0.054, 25.335], [3.995, 1.44, 27.464], [5.988, 2.855, 27.411], [5.902, 4.227, 25.377], [3.997, 0.031, 29.469], [3.998, 1.448, 31.471], [5.824, 3.022, 31.529], [5.969, 4.266, 29.438], [3.997, 5.733, 25.346], [4.075, 6.973, 27.425], [5.98, 8.447, 27.446], [5.947, 9.7, 25.361], [3.998, 5.682, 29.466], [3.996, 7.031, 31.518], [5.98, 8.476, 31.49], [5.949, 9.844, 29.443]]}, "superlattice_after_relaxing": {"cell_A": [[7.992, 0.0, 0.0], [0.0, 11.302, 0.0], [0.0, 0.0, 32.566]], "symbols": ["Al", "As", "Al", "As", "Al", "As", "Al", "As", "Al", "As", "Al", "As", "Al", "As", "Al", "As", "Al", "As", "Al", "As", "Al", "As", "Al", "As", "Al", "As", "Al", "As", "Al", "As", "Al", "As", "Al", "As", "Al", "As", "Al", "As", "Al", "As", "Al", "As", "Al", "As", "Al", "As", "Al", "As", "Al", "As", "Al", "As", "Al", "As", "Al", "As", "Al", "As", "Al", "As", "Al", "As", "Al", "As", "Cd", "S", "Mg", "S", "Mg", "Te", "Mg", "S", "Cd", "S", "Cd", "S", "Mg", "S", "Mg", "S", "Cd", "S", "Mg", "S", "Mg", "S", "Mg", "S", "Mg", "S", "Mg", "S", "Mg", "S", "Mg", "S", "Cd", "S", "Mg", "S", "Mg", "Te", "Mg", "S", "Cd", "S", "Cd", "S", "Mg", "S", "Mg", "S", "Cd", "S", "Mg", "S", "Mg", "S", "Mg", "S", "Mg", "S", "Mg", "S", "Mg", "S", "Mg", "S"], "positions_A": [[-0.0, -0.02, 1.18], [-0.0, 1.578, 3.026], [2.003, 3.001, 2.998], [2.014, 4.4, 0.997], [-0.0, 0.171, 5.035], [-0.001, 1.572, 7.04], [1.998, 2.985, 7.041], [1.994, 4.382, 5.028], [-0.001, 0.154, 9.029], [-0.001, 1.564, 11.028], [1.997, 2.982, 11.065], [1.998, 4.394, 9.053], [-0.001, 0.15, 13.019], [-0.003, 1.598, 14.967], [2.006, 2.946, 15.057], [2.002, 4.403, 13.081], [0.001, 5.76, 1.005], [0.001, 7.224, 2.981], [2.009, 8.633, 3.045], [2.024, 9.966, 1.021], [0.0, 5.806, 4.992], [-0.0, 7.217, 7.006], [1.999, 8.634, 7.04], [1.996, 10.052, 5.042], [-0.001, 5.811, 9.015], [-0.001, 7.221, 11.019], [1.998, 8.635, 11.06], [1.998, 10.042, 9.05], [-0.0, 5.812, 13.019], [-0.0, 7.223, 14.998], [2.026, 8.56, 15.051], [2.0, 10.036, 13.085], [3.997, 0.086, 1.017], [3.997, 1.573, 2.968], [5.99, 3.001, 3.003], [5.979, 4.403, 1.006], [3.996, 0.164, 4.994], [3.996, 1.569, 7.009], [5.994, 2.985, 7.042], [5.997, 4.383, 5.031], [3.996, 0.158, 9.014], [3.996, 1.566, 11.019], [5.993, 2.983, 11.063], [5.993, 4.394, 9.052], [3.995, 0.15, 13.013], [3.996, 1.569, 14.987], [5.983, 2.945, 15.045], [5.988, 4.407, 13.076], [3.997, 5.79, 1.042], [3.995, 7.217, 3.027], [5.983, 8.632, 3.036], [5.969, 9.962, 1.007], [3.996, 5.791, 5.019], [3.996, 7.215, 7.022], [5.993, 8.635, 7.039], [5.996, 10.05, 5.037], [3.996, 5.812, 9.031], [3.995, 7.222, 11.035], [5.992, 8.636, 11.069], [5.992, 10.04, 9.054], [3.994, 5.831, 13.046], [3.994, 7.146, 15.089], [5.964, 8.557, 15.071], [5.99, 10.035, 13.1], [7.971, 11.313, 16.968], [7.991, 1.286, 19.188], [2.0, 2.674, 19.19], [2.032, 4.032, 17.1], [7.981, 10.971, 20.995], [7.989, 1.266, 23.181], [2.159, 2.859, 23.249], [2.025, 4.141, 21.17], [7.982, 5.624, 17.008], [7.925, 6.862, 19.243], [2.021, 8.271, 19.121], [2.0, 9.728, 17.031], [7.985, 5.49, 21.243], [7.99, 6.92, 23.226], [2.01, 8.298, 23.234], [2.046, 9.7, 21.222], [4.014, 0.025, 17.042], [3.997, 1.288, 19.272], [5.991, 2.676, 19.187], [5.953, 4.019, 17.09], [4.009, -0.145, 21.237], [3.997, 1.287, 23.228], [5.831, 2.854, 23.249], [5.967, 4.127, 21.175], [3.998, 5.511, 17.077], [4.063, 6.801, 19.134], [5.97, 8.283, 19.128], [5.991, 9.672, 17.093], [4.003, 5.552, 21.204], [3.999, 6.87, 23.271], [5.983, 8.311, 23.23], [5.943, 9.649, 21.157], [7.974, 11.067, 25.466], [7.993, 1.308, 27.478], [2.016, 2.704, 27.41], [2.082, 4.066, 25.366], [7.984, 11.002, 29.298], [7.991, 1.3, 31.489], [2.168, 2.902, 31.494], [2.032, 4.145, 29.403], [7.982, 5.512, 25.351], [7.931, 6.856, 27.516], [2.033, 8.27, 27.421], [2.037, 9.608, 25.29], [7.986, 5.477, 29.531], [7.991, 6.935, 31.547], [1.995, 8.396, 31.553], [2.039, 9.721, 29.492], [4.011, -0.097, 25.363], [3.997, 1.277, 27.513], [5.978, 2.702, 27.417], [5.905, 4.048, 25.364], [4.012, -0.147, 29.51], [3.997, 1.268, 31.559], [5.824, 2.899, 31.513], [5.962, 4.125, 29.419], [4.002, 5.553, 25.351], [4.069, 6.805, 27.427], [5.97, 8.279, 27.406], [5.951, 9.552, 25.345], [4.005, 5.55, 29.492], [4.0, 6.946, 31.56], [6.001, 8.406, 31.52], [5.956, 9.669, 29.405]]}, "run_times": ["r²SCAN+rVV10 relaxation of a strained layer in VASP, 2 runs (4 to 32 atoms): 49 to 3,598 s each on 16 vCPUs (AMD EPYC, Intel Xeon).", "r²SCAN and HSE06 levels of a strained layer in VASP, 2 runs (4 to 32 atoms): 58 to 1,327 s each on 16 vCPUs (AMD EPYC).", "r²SCAN levels of a strained layer, without and with spin–orbit coupling, in VASP, 2 runs (4 to 32 atoms): 23 to 575 s each on 16 vCPUs (AMD EPYC).", "r²SCAN relaxation of the superlattice in VASP (128 atoms): 3,508 s on 60 vCPUs (AMD EPYC)."]}